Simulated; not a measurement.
{"formula": "NaLiPuBr6", "space_group": "P-31c", "property": "band gap", "method": {"name": "HSE06, without phonons or spin–orbit coupling", "program": "dft", "known_error": "We have no test on such magnets, and in our tests on four magnetic dioxides of actinides HSE06 missed the measured gap by 0.3 eV on average."}, "notes": ["Spin–orbit coupling, which is left out, splits a partly filled f shell, and may change this gap markedly.", "The remaining notes are on the crystal's structure and ground state.", "A partly filled 5f shell has several states in r²SCAN, and a calculation can end in one that is up to 0.1 eV per atom above the lowest, with another gap and another ranking of the magnetic orders.", "r²SCAN puts the filled 5f levels of plutonium too high and the empty ones too low, so the real gap may be much wider than r²SCAN's, as it was by 1.5 to 2 eV in our tests of three dioxides.", "r²SCAN+rVV10 can choose the wrong magnetic order, or give one to a crystal that really has none."], "caution": "The crystal's structure or ground state is in some doubt; see the notes after the results.", "values": {"band_gap_eV": 1.98, "gap_type": "direct", "valence_top_at": "Γ", "conduction_bottom_at": "Γ", "least_direct_gap_eV": 1.98, "band_gap_with_spin_orbit_eV": null}, "structure": {"cell": {"a": 6.875, "c": 13.073}, "sites": [["Na", "2b", 0, 0, 0], ["Li", "2c", "1/3", "2/3", 0.25], ["Pu", "2d", "2/3", "1/3", 0.25], ["Br", "12i", -0.0025, 0.3511, 0.6273]], "relaxed_in": "r²SCAN+rVV10", "starting_structure": "a calculated one from the Alexandria database"}, "ground_state": {"method": "r²SCAN+rVV10", "program": "dft", "energy_above_hull_meV_per_atom": 4, "band_gap_eV": 0.89, "band_gap_with_spin_orbit_eV": 0.96, "magnetic_order": "ferromagnetic", "kind_of_order_is_decided_in_this_method": false}, "notes_on_the_results": {"notes": ["Both edges belong to the majority spin.", "HSE06 with spin–orbit coupling isn't set up here for magnets. The change that the coupling makes in r²SCAN+rVV10 would leave a gap of 2.05 eV, but what it does to this partly filled shell there needn't hold in HSE06.", "The remaining notes are on the crystal's structure and ground state.", "The ground state's moments on plutonium are the spins alone, without the orbital moments that spin–orbit coupling brings. The real moments on plutonium, and their order, may be quite different, or they may vanish.", "The magnetic order is undecided, since the lowest states are too close to rank with confidence.", "The gap depends on the order: in r²SCAN+rVV10 and on the same k-points, another state, with opposed spins and no net moment, has a gap that is 0.11 eV wider."]}, "run_times": {"this_property": ["HSE06 single point with band energies (18 atoms, 18 k-points, bands at 2 k-points, spin-polarised): 3.9 min on 16 vCPUs (AMD EPYC).", "HSE06 single point with band energies (18 atoms, 18 k-points, bands at 2 k-points, spin-polarised): 8.4 min on 32 vCPUs (Intel Xeon).", "PBEsol+U single point, 2 runs (18 atoms, 12 k-points, spin-polarised): 61 s to 1.9 min each on 4 vCPUs (Intel Xeon).", "PBEsol+U search for the lowest filling of the orbitals (18 atoms, 12 k-points, spin-polarised, light settings): 11 min on 4 vCPUs (Intel Xeon).", "Together these used 6.4 vCPU-hours."]}}